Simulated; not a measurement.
{"formula": "CrV2MoO6", "space_group": "R3", "property": "infrared spectrum", "method": {"name": "r²SCAN+U (U = 1 eV on Cr, 1 eV on V and 2.7 eV on Mo), from the harmonic vibrations at Γ and the Born charges, with those charges from Berry phases, and with the electronic permittivity in HSE06", "program": "our DFT code", "known_error": "In our tests of r²SCAN on 200 measured infrared and Raman lines of 41 crystals, half of the frequencies were within 1.6% and nine in ten within 7%, soft ones worst, but no intensity was compared with a measurement; none of those tests was on a magnet."}, "notes": ["In our tests HSE06's electronic permittivity was 5% below the measured one in MnO, and 7 to 25% below PBEsol+U's in four oxides.", "By symmetry, the optical modes are 9A + 9E, seen in both Raman and infrared spectra.", "Only a few kinds of bond are examined in naming a mode's motion, so it may also stretch others.", "The lines are at their harmonic, transverse frequencies. Stability away from Γ wasn't calculated. Intensities are areas, averaged over directions and for a mole of the formula as it's written. A relative one has the largest as 100. Brackets give the direction of the field that is absorbed. Only the main shares of the kinetic energy are given.", "The remaining notes are on the crystal's structure and ground state.", "In r²SCAN+U, our DFT code puts Mo₂O₃, of which our lists have no measured sample, 0.2 eV per Mo below a mixture of Mo and MoO₂, with the metal at its fitted energy. VASP, whose U acts on other orbitals, puts it 0.1 eV above. So the energy of a reaction in which trivalent Mo changes its valence is unsure by a few tenths of an eV per Mo, which can bear on the energy above the hull.", "The gap in r²SCAN+U may be too narrow, but a U on Mo or W can also open a gap in a crystal that is really a metal.", "r²SCAN+U can choose the wrong magnetic order, or give one to a crystal that really has none."], "structure": {"cell": {"a": 5.084, "c": 14.056}, "sites": [["Cr", "3a", 0, 0, 0], ["V", "3a", 0, 0, 0.1971], ["V", "3a", 0, 0, 0.6958], ["Mo", "3a", 0, 0, 0.4992], ["O", "9b", 0.0176, 0.3495, 0.2661], ["O", "9b", 0.0423, 0.6806, 0.7618]], "relaxed_in": "r²SCAN+U (U = 1 eV on Cr, 1 eV on V and 2.7 eV on Mo)", "starting_structure": "a calculated one from the Alexandria database"}, "values": {"infrared_active_lines": 18, "strongest_line_cm-1": 477, "its_intensity_km_per_mol": 4456, "total_intensity_km_per_mol": 9532, "highest_polar_longitudinal_frequency_cm-1": 701, "lines": [{"frequency_cm-1": 213, "symmetry": "A (∥ c)", "relative_intensity": 0, "raman_active": true, "kinetic_energy": "Mo 43%, V 39%"}, {"frequency_cm-1": 219, "symmetry": "E (⊥ c)", "relative_intensity": 2, "raman_active": true, "kinetic_energy": "Mo 48%, V 35%"}, {"frequency_cm-1": 259, "symmetry": "A (∥ c)", "relative_intensity": 4, "raman_active": true, "kinetic_energy": "V 64%, Cr 20%"}, {"frequency_cm-1": 277, "symmetry": "E (⊥ c)", "relative_intensity": 2, "raman_active": true, "kinetic_energy": "V 59%, Cr 25%"}, {"frequency_cm-1": 309, "symmetry": "E (⊥ c)", "relative_intensity": 1, "raman_active": true, "kinetic_energy": "O 76%"}, {"frequency_cm-1": 344, "symmetry": "E (⊥ c)", "relative_intensity": 0, "raman_active": true, "kinetic_energy": "O 39%, V 36%, Cr 19%"}, {"frequency_cm-1": 353, "symmetry": "A (∥ c)", "relative_intensity": 14, "raman_active": true, "kinetic_energy": "O 73%, V 22%"}, {"frequency_cm-1": 367, "symmetry": "E (⊥ c)", "relative_intensity": 4, "raman_active": true, "kinetic_energy": "O 74%, Cr 17%"}, {"frequency_cm-1": 395, "symmetry": "A (∥ c)", "relative_intensity": 2, "raman_active": true, "kinetic_energy": "V 36%, Cr 32%, O 29%"}, {"frequency_cm-1": 415, "symmetry": "A (∥ c)", "relative_intensity": 2, "raman_active": true, "kinetic_energy": "O 78%, Cr 16%"}, {"frequency_cm-1": 451, "symmetry": "E (⊥ c)", "relative_intensity": 2, "raman_active": true, "kinetic_energy": "O 95%"}, {"frequency_cm-1": 477, "symmetry": "E (⊥ c)", "relative_intensity": 100, "raman_active": true, "kinetic_energy": "O 81%", "motion": "stretches V–O"}, {"frequency_cm-1": 502, "symmetry": "A (∥ c)", "relative_intensity": 54, "raman_active": true, "kinetic_energy": "O 88%", "motion": "stretches V–O and Cr–O"}, {"frequency_cm-1": 505, "symmetry": "A (∥ c)", "relative_intensity": 0, "raman_active": true, "kinetic_energy": "O 95%", "motion": "stretches V–O"}, {"frequency_cm-1": 563, "symmetry": "E (⊥ c)", "relative_intensity": 15, "raman_active": true, "kinetic_energy": "O 92%", "motion": "stretches Cr–O"}, {"frequency_cm-1": 587, "symmetry": "E (⊥ c)", "relative_intensity": 11, "raman_active": true, "kinetic_energy": "O 97%"}, {"frequency_cm-1": 592, "symmetry": "A (∥ c)", "relative_intensity": 0, "raman_active": true, "kinetic_energy": "O 100%", "motion": "stretches V–O"}, {"frequency_cm-1": 656, "symmetry": "A (∥ c)", "relative_intensity": 0, "raman_active": true, "kinetic_energy": "O 100%"}]}, "ground_state": {"method": "r²SCAN+U", "program": "our DFT code", "energy_above_hull_meV_per_atom": 15, "magnetic_order": "antiferromagnetic"}, "notes_on_the_results": {"notes": ["The Born charges, as means over directions and each element's atoms, are 3.36 for Cr, 3.86 for V, 3.10 for Mo and −2.36 for O. A line's dipole needn't follow from the mean Born charges, since their principal values run from 2.26 to 3.53 for Mo and from −3.27 to −1.25 for O."]}, "run_times": {"this_property": ["Our DFT code, r²SCAN+U finite-difference Γ-point phonons with their ground state (20 atoms, 108 k-points, spin-polarised): 13 min on 16 vCPUs (Intel Xeon).", "Our DFT code, r²SCAN+U single point with Berry-phase polarisation, 21 runs (20 atoms, 8×8×8 k-mesh, spin-polarised): 43 s to 10 min each on 16 vCPUs, summing to 95 min.", "Our DFT code, HSE06 single point (20 atoms, 49 k-points, spin-polarised): 5.2 min on 16 vCPUs (Intel Xeon).", "Our DFT code, HSE06 DFPT permittivity and Born charges with their ground state (20 atoms, 49 k-points, further k-points of its own for the field's response, spin-polarised): 6.0 min on 32 vCPUs (Intel Xeon).", "Together these used 33 vCPU-hours."]}}